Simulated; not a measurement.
{"formula": "ScCu3", "space_group": "Pmmn", "property": "orbital make-up of the electronic states", "method": {"name": "r²SCAN, with Löwdin's projections of the states", "program": "our DFT code", "known_error": "In our tests on 61 crystals, our DFT code and VASP agreed within 0.05 eV on a centre and 1 point on a share nine times in ten, but another choice of orbitals often changes a share by 10 to 60% of itself, and typically moves a centre by 0.1 eV, or by 0.3 for an early metal's d and 0.7 for a metal's p."}, "notes": ["Our DFT code projects the states on free atoms' orbitals, made orthogonal by Löwdin's method, and our own script averages over energy, so counts and shares are approximate.", "A shell's centre is the mean energy of the middle 80% of its filled states, over all its element's atoms, and its marks are the means around their 10% and 90% points. Its count includes its share of the bonds, so a formally empty shell has one too.", "Energies are from the Fermi level, and states are counted down to −12 eV, or −17 for Sc 3d. A shell may have gaps between its marks, so its centre is a mean and needn't be a level. Weight in a distant band can pull a mark far out, and the centre too.", "Densities of states are of both spins, and are converged to about 5%, except beside narrow peaks and in dips. Those at the Fermi level are averaged over about 0.1 eV, so beside a steep edge they take in its tail.", "The d shell of Sc is wide enough to take in part of the neighbours' states, so its weight in the filled states and at the Fermi level can be too high."], "caution": "Some of these results are doubtful; see the notes after them.", "structure": {"origin_choice": 2, "cell": {"a": 4.403, "b": 5.405, "c": 4.661}, "sites": [["Sc", "2a", 0.25, 0.25, 0.1484], ["Cu", "2b", 0.25, 0.75, 0.1954], ["Cu", "4e", 0.25, 0.5032, 0.6541]], "relaxed_in": "r²SCAN", "starting_structure": "a calculated one from the Open Quantum Materials Database"}, "values": {"filled_shells": {"Sc 3d": {"electrons_per_atom": 2.1, "centre_eV": -2.36, "lower_mark_eV": -4.9, "upper_mark_eV": -0.3}, "Cu 3d": {"electrons_per_atom": 9.7, "centre_eV": -3.25, "lower_mark_eV": -4.3, "upper_mark_eV": -2.3}}, "states_at_the_fermi_level_per_eV_per_atom": 0.42, "mean_states_per_eV_per_atom_in_ranges_from_the_fermi_level": {"−1.5 to 0 eV": 0.44, "−0.3 to 0 eV": 0.45, "0 to 0.3 eV": 0.42, "0 to 1.5 eV": 0.42}, "shares_at_the_fermi_level_percent": {"Sc 3d": 44, "Cu 3d": 15, "the rest": 41}, "states_at_the_fermi_level_per_eV_per_atom_of_its_element": {"Sc 3d": 0.73, "Cu 3d": 0.084}}, "ground_state": {"method": "r²SCAN", "program": "our DFT code", "energy_above_hull_meV_per_atom": 35, "magnetic_order": "none"}, "notes_on_the_results": {"notes": ["Within 1.5 eV of the Fermi level the density of states, per eV and atom and averaged over about 0.1 eV, is highest (0.55) at the upper end of that range. Within 1.5 eV of the Fermi level it is lowest (0.36) at +1.10 eV.", "The rest of the states lies in shells that aren't named, such as most elements' outer s, or in no orbital, as between the atoms. At the Fermi level it is so large that the named shells are a poor description. Most metals' empty p shells aren't projected on, so their neighbours' counts and shares take in part of that weight.", "The remaining notes are on the crystal's structure and ground state.", "Learned potentials relaxed some other structures of this formula and put them higher, and DFT didn't calculate them, so one may still be lower."]}, "run_times": {"this_property": ["Our DFT code, r²SCAN single point with density of states (8 atoms, 448 k-points, 2,520-point k-mesh for the density of states): 21 s on 16 vCPUs (AMD EPYC)."]}}